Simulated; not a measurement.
{"formula": "Sr2Cu12Zn5", "space_group": "R-3m", "property": "orbital make-up of the electronic states", "method": {"name": "r²SCAN, with Löwdin's projections of the states", "program": "our DFT code", "known_error": "In our tests on 61 crystals, our DFT code and VASP agreed within 0.05 eV on a centre and 1 point on a share nine times in ten, but another choice of orbitals often changes a share by 10 to 60% of itself, and typically moves a centre by 0.1 eV, or by 0.3 for an early metal's d and 0.7 for a metal's p."}, "notes": ["Our DFT code projects the states on free atoms' orbitals, made orthogonal by Löwdin's method, and our own script averages over energy, so counts and shares are approximate.", "A shell's centre is the mean energy of the middle 80% of its filled states, over all its element's atoms, and its marks are the means around their 10% and 90% points. Its count includes its share of the bonds, so a formally empty shell has one too.", "In our tests against measurement (in arXiv:1505.05245 and arXiv:2007.11150), r²SCAN put the d states of Zn and Cd 1.6 to 3.2 eV too high.", "Energies are from the Fermi level, and states are counted down to −12 eV, or −17 for Zn 3d. A shell may have gaps between its marks, so its centre is a mean and needn't be a level. Weight in a distant band can pull a mark far out, and the centre too.", "Densities of states are of both spins, and are converged to about 5%, except beside narrow peaks and in dips. Those at the Fermi level are averaged over about 0.1 eV, so beside a steep edge they take in its tail.", "The empty d shell of Sr is projected on for the shares, and not for the counts.", "The d shell of Sr is wide enough to take in part of the neighbours' states, so its weight at the Fermi level can be too high."], "caution": "Some of these results are doubtful; see the notes after them.", "structure": {"cell": {"a": 8.753, "c": 12.673}, "sites": [["Sr", "6c", 0, 0, 0.3509], ["Cu", "18f", 0.2909, 0, 0], ["Cu", "18h", 0.1623, 0.8377, 0.1763], ["Zn", "6c", 0, 0, 0.0974], ["Zn", "9d", 0.5, 0, 0.5]], "relaxed_in": "r²SCAN", "starting_structure": "a calculated one from the Alexandria database"}, "values": {"filled_shells": {"Cu 3d": {"electrons_per_atom": 9.8, "centre_eV": -3.05, "lower_mark_eV": -4.1, "upper_mark_eV": -2.2}, "Zn 3d": {"electrons_per_atom": 10.0, "centre_eV": -7.68, "lower_mark_eV": -8.1, "upper_mark_eV": -7.1}}, "states_at_the_fermi_level_per_eV_per_atom": 0.38, "mean_states_per_eV_per_atom_in_ranges_from_the_fermi_level": {"−1.5 to 0 eV": 0.35, "−0.3 to 0 eV": 0.38, "0 to 0.3 eV": 0.37, "0 to 1.5 eV": 0.35}, "shares_at_the_fermi_level_percent": {"Sr 4d": 19, "Cu 3d": 16, "Zn 3d": 1, "the rest": 64}, "states_at_the_fermi_level_per_eV_per_atom_of_its_element": {"Sr 4d": 0.69, "Cu 3d": 0.095, "Zn 3d": 0.01}}, "ground_state": {"method": "r²SCAN", "program": "our DFT code", "energy_above_hull_meV_per_atom": 48, "magnetic_order": "none"}, "notes_on_the_results": {"notes": ["Within 1.5 eV of the Fermi level the density of states, per eV and atom and averaged over about 0.1 eV, is highest (0.39) at +0.85 eV. Within 1.5 eV of the Fermi level it is lowest (0.29) at the upper end of that range.", "The rest of the states lies in shells that aren't named, such as most elements' outer s, or in no orbital, as between the atoms. At the Fermi level it is so large that the named shells are a poor description. Most metals' empty p shells aren't projected on, so their neighbours' counts and shares take in part of that weight."]}, "run_times": {"this_property": ["Our DFT code, r²SCAN single point with density of states, 2 runs (19 atoms, 6×6×6 k-mesh, 10×10×10 k-mesh for the density of states): 77 to 92 s each on 16 vCPUs (Intel Xeon).", "Of these, the runs added for the analysis of the shells (methods run: r²SCAN) used 21 vCPU-minutes.", "Of these, the runs added for the analysis of the Fermi level (methods run: r²SCAN) used 25 vCPU-minutes.", "A calculation may also rest on runs that weren't added for it."]}}